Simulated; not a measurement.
{"formula": "Mn2Zn6Ga", "space_group": "Fmmm", "property": "magnetic ground state among collinear orders", "method": {"name": "r²SCAN", "program": "dft", "known_error": "On metals of V to Ni other than oxides and halides in our tests, it told rightly whether a magnet has a net moment or is an antiferromagnet in 82 of 96, made strong magnets' net moments 14% too large on average, and gave moments to 13 of 22 that have no magnetic order. Its competing phases and elements may have used any of our builds. Put on one zero, their energies agreed within 0.13 meV per atom in nine of ten, but about one magnetic run in fifty ended in another state."}, "notes": ["The moments are spins alone, and a site's is that within a sphere whose radius is about 0.4 of its atom's shortest bond.", "A label such as Zn1 counts that element's sites, in the structure's order.", "Plain r²SCAN's moments in the antiferromagnetic metals that we tested were about right where the measured ones are large, but 1 to 2 μB too high where those are about 2 μB or less. Plain r²SCAN also gives moments, small or large, to many metals that have no magnetic order."], "caution": "Some of these results are doubtful; see the notes after them.", "structure": {"cell": {"a": 3.807, "b": 11.584, "c": 11.511}, "sites": [["Mn", "8h", 0, 0.3389, 0], ["Zn", "8i", 0, 0, 0.3288], ["Zn", "16m", 0, 0.169, 0.1665], ["Ga", "4a", 0, 0, 0]], "relaxed_in": "r²SCAN", "starting_structure": "a calculated one from the Alexandria database"}, "values": {"magnetic_order": "antiferromagnetic", "kind_of_order_is_decided_in_this_method": true, "net_moment_μB_per_formula_unit": 0.0, "site_moments_μB": {"Mn": [3.57, -3.57], "Zn1": [0.03, -0.03], "Zn2": [0.05, -0.05], "Ga": [0.08, -0.08]}, "list_of_orders": [{"order": "the ground state's order (spins opposed in none of the Mn–Mn pairs at 2.80 Å, none at 3.69 Å, none at 6.05 Å and 2/3 at 6.07 Å)", "energy_meV_per_magnetic_atom": -0.3}, {"order": "parallel spins", "energy_meV_per_magnetic_atom": 0}, {"order": "spins opposed in none of the Mn–Mn pairs at 2.80 Å, all at 3.69 Å, all at 6.05 Å and none at 6.07 Å", "energy_meV_per_magnetic_atom": 25}, {"order": "spins opposed in all of the Mn–Mn pairs at 2.80 Å, all at 3.69 Å, none at 6.05 Å and 1/3 at 6.07 Å", "energy_meV_per_magnetic_atom": 28}]}, "ground_state": {"method": "r²SCAN", "program": "dft", "energy_above_hull_meV_per_atom": 35}, "notes_on_the_results": {"notes": ["By their coarse meshes of k-points, the list's energies can be several meV off.", "Spins are parallel out to 5.33 Å, and opposed in 2/3 of the Mn–Mn pairs at 6.06 Å and in none at 6.10 Å. The spins form alternating (001) layers, 5.8 Å apart.", "This is the lowest state found from 11 collinear starts. The list's distances and energies, per Mn, are from rougher runs with fewer k-points, on the structure relaxed from parallel spins. With the two compared states relaxed and with the full k-points, this state lies 19.8 meV per Mn below parallel spins. The list leaves out further states, from +52 up."]}}